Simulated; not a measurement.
{"subject": "Diffusion of one Pd adatom on monolayer WSe₂", "series": ["Adatoms on monolayer WSe₂, in which the adatom changes", "Pd adatoms on free-standing monolayers, in which the monolayer changes"], "substrate": "The cell has W₁₆Se₃₂ and one adatom, in 13.20 × 13.20 Å at 60°, and is 18.8 Å high. The sheet is free-standing, with no atom held, and its unstrained r²SCAN+rVV10 lattice constant is 3.299 Å. The clean slab was relaxed in each semilocal method, also from one random shake, which found nothing lower by over 0.02 eV.", "method": {"r²SCAN+rVV10": "Plane-wave PAW in our DFT code, with a cutoff of 450 eV (the middle of a smooth one), 2 × 2 k-points centred on Γ, Gaussian smearing of 0.01 eV extrapolated to zero, and a dipole correction. Spin is collinear, with a free moment. Each site and saddle is converged to 0.03 eV/Å on DFT's own forces, and each saddle's DFT curvature along its path is negative or nearly zero, unless a doubt says otherwise. Forces had an SCF tolerance of 1e-6 eV an atom, which is looser than the default. Each energy had the default, and the program's search for lower electronic states.", "rev-vdW-DF2": "Converged in the same way at its own lattice constant (+0.2%), with a cutoff of 420 eV. Its points began at r²SCAN+rVV10's, and it had no search of its own for other sites or paths.", "PBEsol": "Converged in the same way at its own lattice constant (-0.9%), with a cutoff of 420 eV. Its points began at r²SCAN+rVV10's, and it had no search of its own for other sites or paths.", "HSE06+D3(BJ)": "Single points on r²SCAN+rVV10's structures, at 420 eV, with the search for lower electronic states. D3 has its published weights, under which its coefficients can jump along a path, so the barriers are HSE06's without it. Only each route's highest saddle was repeated.", "search": "The learned potential PET-MAD-S v1.6.0 and then PET-OMat-S v1.0.0, corrected to this case's 13 r²SCAN+rVV10 points, proposed the structures. From 6 unlike places it found 3 sites and traced 3 paths between sites. Exchange with the surface's atoms isn't covered. Every energy here is DFT's, but which sites a saddle joins, and the stability of each point in other directions, rest on that corrected potential.", "left_out": "The energies have no zero-point or thermal part, and no spin–orbit coupling. The cell is neutral, and the surface has no defects but those named."}, "known_errors": ["Against 87 measured barriers on flat faces, mostly of metals, r²SCAN+rVV10's median error is 26% (0.08 eV), more often too high than too low, which misses our mark of 20%. Between cases that share an adatom or a substrate and differ by over 0.1 eV, it has the right order in 169 of 186 pairs, with a mean error of 47% of the mean difference. The measurements have errors too, and those of different laboratories sometimes differ severalfold. Only 9 of them aren't on metals (Ge(001), Si(001), TiO2(110), graphene), and there the median error is 31% (0.09 eV), or 26% in PBEsol.", "Against 26 measured adsorption energies of metal atoms, nearly all on metals, r²SCAN+rVV10's median error is 26% (0.53 eV; always guessing the measured median gives 15%), and it binds too strongly in 21. That misses our mark of 10%.", "A harder search from other starts, begun on another potential, was made for 10 random cases of this sort. It changed 1 of 8 barriers by over 0.03 eV (+0.03 eV), and 1 more had a value in only one of the searches. Rearranged structures are only met by chance, and it met one over 0.1 eV below the usual search's lowest in none of those cases. In one its lowest site was 0.4 eV (15%) higher.", "In 5 random cases on sheets, a wider cell changed barriers by a mean of 0.01 eV (2% of their mean size) and at most 0.02 eV, and adsorption energies by a mean of 0.03 eV (1% of their mean size) and at most 0.08 eV. In 1 case the larger cell gave no barrier."], "meanings": "An adsorption energy is from the clean slab and the free atom, and is negative where the atom binds. A barrier for hopping is the highest saddle on the lowest route that was found from the adatom's lowest site to a copy of it, less that site's energy. A structure counts as rearranged, and not as a site, if an atom of the slab has left its place, or if the adatom lies over 2 Å below where it would touch the slab from above (by covalent radii).", "energies_eV": {"barrier for hopping, in the easiest direction": {"r²SCAN+rVV10": 0.345, "rev-vdW-DF2": 0.295, "PBEsol": 0.426, "HSE06": 0.229}, "adsorption energy": {"r²SCAN+rVV10": -2.251, "rev-vdW-DF2": -1.966, "PBEsol": -2.389, "HSE06+D3(BJ)": -2.032}}, "agreement_between_methods": ["The barrier for hopping spans 0.197 eV among these 4 methods, or 61% of their mean size.", "The adsorption energy spans 0.423 eV among these 4 methods, or 20% of their mean size.", "They agree on the sign of each energy that more than one of them gives."], "second_code": "r²SCAN+rVV10 single points in VASP, on our DFT code's structures in that functional, at 600 eV and with its own PAW datasets, put the barrier for hopping in the easiest direction at 0.336 eV. That is -0.009 eV (-3%) from our DFT code's, and VASP's largest force on a free atom is 0.03 eV/Å.", "rates_per_second": {"about": "At 25, 100, 250 and 400 °C, for crossing one copy of that saddle from the site that its barrier counts from, by transition-state theory with no tunnelling or recrossing. Every method takes r²SCAN+rVV10's prefactors, which treat the adatom alone, on a held slab, as a quantum harmonic oscillator. The prefactors haven't been checked against measurements, and an error of 0.1 eV in a barrier changes a rate 49-fold at 25 °C and 5.6-fold at 400 °C.", "hopping, in the easiest direction": {"prefactor": "4.9e12, 4.9e12, 4.9e12, 4.9e12 (from vibrations of 3.4, 3.4 and 4.0 THz at the site, and 2.5 and 3.8 THz across the saddle)", "r²SCAN+rVV10": "7.3e6, 1.1e8, 2.3e9, 1.3e10", "rev-vdW-DF2": "5.1e7, 5.1e8, 7.0e9, 3.0e10", "PBEsol": "3.1e5, 8.7e6, 3.8e8, 3.1e9", "HSE06": "6.7e8, 4.0e9, 3.0e10, 9.4e10", "fastest_over_slowest": "2.1e3, 4.6e2, 79, 30"}}, "routes_in_r²SCAN+rVV10": {"barrier for hopping, in the easiest direction": "Routes of this height span the whole plane. On the corrected potential one of them has 2 moves, of 1.9 and 1.9 Å, and advances by (-3.3, 0.0) Å."}, "sites_and_saddles_in_r²SCAN+rVV10": {"lowest site": {"place": "the site above W", "nearest_neighbours_A": "3 Se at 2.42, 1 W at 2.92", "height_over_the_clean_slab's_outermost_atom_A": 1.35, "most_displaced_atom_of_the_slab": "Se, by 0.15 Å", "adatom's_Bader_charge_e": 0.05, "adatom's_Hirshfeld_moment_muB": 0.0, "highest_filled_and_lowest_empty_level_at_the_sampled_k_points_from_the_vacuum_eV": {"r²SCAN+rVV10": [-5.24, -3.31], "HSE06+D3(BJ)": [-5.47, -3.06]}, "atoms_around_the_adatom_A": "Pd 0.00 0.00 0.00; Se -1.77 1.02 -1.30; Se 0.00 -2.04 -1.30; Se 1.77 1.02 -1.30; W 0.00 0.00 -2.92; Se -3.31 -1.91 -1.35; Se 3.31 -1.91 -1.35; Se 0.00 3.82 -1.35"}, "saddle of the hop": {"energy_over_the_lowest_site_eV": 0.345, "place": "0.7 Å from a hexagon's centre", "nearest_neighbours_A": "2 Se at 2.44", "height_over_the_clean_slab's_outermost_atom_A": 1.79, "most_displaced_atom_of_the_slab": "Se, by 0.02 Å", "adatom's_Bader_charge_e": 0.06, "adatom's_Hirshfeld_moment_muB": 0.0, "highest_filled_and_lowest_empty_level_at_the_sampled_k_points_from_the_vacuum_eV": {"r²SCAN+rVV10": [-4.93, -3.45], "HSE06+D3(BJ)": [-5.29, -3.2]}, "adatom's_rough_share_of_the_motion_along_the_path": 0.96, "atoms_around_the_adatom_A": "Pd 0.00 0.00 0.00; Se 0.67 1.53 -1.78; Se -0.99 -1.35 -1.78; Se 2.29 -1.32 -1.78; Se -2.65 1.53 -1.78; W -1.00 0.58 -3.45; W 2.31 0.58 -3.45; W 0.65 -2.29 -3.45"}, "other site 1": {"energy_over_the_lowest_site_eV": 0.291, "place": "a hexagon's centre", "nearest_neighbours_A": "3 Se at 2.54", "height_over_the_clean_slab's_outermost_atom_A": 1.69, "most_displaced_atom_of_the_slab": "Se, by 0.02 Å", "adatom's_Bader_charge_e": 0.07, "adatom's_Hirshfeld_moment_muB": 0.0, "highest_filled_and_lowest_empty_level_at_the_sampled_k_points_from_the_vacuum_eV": {"r²SCAN+rVV10": [-5.06, -3.49]}, "atoms_around_the_adatom_A": "Pd 0.00 0.00 0.00; Se -1.65 -0.95 -1.67; Se 1.65 -0.95 -1.67; Se 0.00 1.91 -1.67; W 0.00 -1.91 -3.35; W 1.65 0.95 -3.35; W -1.65 0.95 -3.35; Se 3.30 1.91 -1.69; Se 0.00 -3.81 -1.69; Se -3.30 1.91 -1.69"}}, "clean_surface": {"band_edges_on_a_Γ_centred_3x3_mesh_from_the_vacuum_eV": {"r²SCAN+rVV10": [-5.35, -3.64], "HSE06+D3(BJ)": [-5.48, -3.44]}, "the_same_at_the_k_points_of_the_adatom's_runs,_which_can_miss_the_edges": {"r²SCAN+rVV10": [-5.51, -3.41], "HSE06+D3(BJ)": [-5.66, -3.18]}}, "free_atom": {"moment_muB": {"r²SCAN+rVV10": 0.0, "rev-vdW-DF2": 0.0, "PBEsol": 0.0, "HSE06+D3(BJ)": 0.0}}, "run_times": ["r²SCAN+rVV10 scan of a sheet's lattice constant in our DFT code (3 atoms): 15 s on 8 vCPUs (AMD EPYC).", "r²SCAN+rVV10 relaxation of a clean slab in our DFT code (48 atoms): 190 s on 16 vCPUs (AMD EPYC).", "search for sites and paths on the learned potential PET-MAD-S v1.6.0 (49 atoms): 61 s on 8 vCPUs (AMD EPYC).", "r²SCAN+rVV10 single points that steer the search in our DFT code, 5 runs (49 atoms): 107 to 296 s each on 16 vCPUs (AMD EPYC 9755, Intel Xeon).", "search for sites and paths on the learned potential PET-OMat-S v1.0.0, corrected to the DFT points so far, 4 runs (49 atoms): 88 to 165 s each on 8 vCPUs (AMD EPYC).", "r²SCAN+rVV10 points that settle a minimum, and its search for lower states, in our DFT code, 2 runs (49 atoms): 268 to 279 s each on 16 vCPUs (AMD EPYC).", "r²SCAN+rVV10 points that settle a saddle, and its search for lower states, in our DFT code (49 atoms): 259 s on 16 vCPUs (AMD EPYC).", "r²SCAN+rVV10 single point of a clean slab, with the search for lower states, in our DFT code (48 atoms): 168 s on 16 vCPUs (AMD EPYC).", "r²SCAN+rVV10 states of a free atom in our DFT code (1 atoms): 108 s on 8 vCPUs (AMD EPYC).", "r²SCAN+rVV10 single point of a clean slab, for its band edges, in our DFT code (48 atoms): 8 s on one H200.", "r²SCAN+rVV10 single points for the adatom's vibrations in our DFT code, 2 runs (49 atoms): 93 to 449 s each on 16 vCPUs (AMD EPYC, Intel Xeon).", "rev-vdW-DF2 scan of a sheet's lattice constant in our DFT code (3 atoms): 22 s on 8 vCPUs (AMD EPYC).", "rev-vdW-DF2 relaxation of a clean slab in our DFT code, 2 runs (48 atoms): 28 to 226 s each on 16 vCPUs (Intel Xeon).", "rev-vdW-DF2 single point of a clean slab, with the search for lower states, in our DFT code (48 atoms): 161 s on 16 vCPUs (Intel Xeon).", "rev-vdW-DF2 states of a free atom in our DFT code (1 atoms): 28 s on 8 vCPUs (AMD EPYC).", "rev-vdW-DF2 points that settle a minimum, and its search for lower states, in our DFT code, 2 runs (49 atoms): 120 to 247 s each on 16 vCPUs (AMD EPYC, Intel Xeon).", "rev-vdW-DF2 points that settle a saddle, and its search for lower states, in our DFT code (49 atoms): 293 s on 16 vCPUs (Intel Xeon).", "PBEsol scan of a sheet's lattice constant in our DFT code (3 atoms): 18 s on 8 vCPUs (AMD EPYC).", "PBEsol relaxation of a clean slab in our DFT code, 2 runs (48 atoms): 20 to 72 s each on 16 vCPUs (AMD EPYC, Intel Xeon).", "PBEsol single point of a clean slab, with the search for lower states, in our DFT code (48 atoms): 121 s on 16 vCPUs (Intel Xeon).", "PBEsol states of a free atom in our DFT code (1 atoms): 14 s on 8 vCPUs (AMD EPYC).", "PBEsol points that settle a minimum, and its search for lower states, in our DFT code, 2 runs (49 atoms): 125 to 137 s each on 16 vCPUs (AMD EPYC, Intel Xeon).", "PBEsol points that settle a saddle, and its search for lower states, in our DFT code (49 atoms): 200 s on 16 vCPUs (Intel Xeon).", "HSE06+D3(BJ) single point of a clean slab, with the search for lower states, in our DFT code (48 atoms): 1,375 s on 32 vCPUs (AMD EPYC 9755).", "HSE06+D3(BJ) states of a free atom in our DFT code (1 atoms): 29 s on 8 vCPUs (AMD EPYC).", "HSE06+D3(BJ) single point of a clean slab, for its band edges, in our DFT code (48 atoms): 103 s on 32 vCPUs (AMD EPYC 9755).", "HSE06+D3(BJ) single points, with the search for lower states, in our DFT code (49 atoms): 53 s on one H100."]}